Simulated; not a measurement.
{"formula": "RbSb", "space_group": "P2_12_12_1", "property": "the band gap in LAK, TASK, mTASK or HLE17, semilocal stand-ins for a hybrid", "method": {"name": "a meta-GGA made for gaps, starting from the crystal as relaxed in r²SCAN+rVV10", "program": "VASP 6.6.1", "settings": {"functional": "HLE17"}, "run_in": "HLE17", "in_general": "Each meta-GGA is self-consistent on the ground state's structure and magnetic order, without spin–orbit coupling. Against measured gaps, our mean signed errors for s–p semiconductors and for insulators over 4.5 eV were: TASK +0.1 and −0.5 eV, mTASK +0.4 and +0.5, LAK −0.2 and −2.4, HLE17 −0.3 and −1.7, and r²SCAN −0.6 and −2.5. All were low for oxides with empty d shells, and TASK averaged −0.7 in oxides and fluorides. VASP gives the levels, and our own scripts find the band edges. Any check in GPAW calls Libxc through a wrapper of our own for LAK and HLE17, and makes some of its PAW files afresh.", "caveats": ["HLE17's authors scaled its exchange and correlation empirically, partly to match semiconductors' measured band gaps, and this crystal may have been among those used."]}, "values": {"band_gap_in_HLE17_in_eV": 0.94, "excess_of_the_least_direct_gap_over_the_band_gap_in_HLE17_in_eV": 0}, "structure": {"cell": {"a": 7.188, "b": 7.288, "c": 12.781}, "sites": [["Rb", "4a", 0.0909, 0.101, 0.4177], ["Rb", "4a", 0.1756, 0.3388, 0.7844], ["Sb", "4a", 0.0891, 0.554, 0.533], ["Sb", "4a", 0.177, 0.1694, 0.1214]], "relaxed_in": "r²SCAN+rVV10", "starting_structure": "a measured one from the Crystallography Open Database"}, "notes_on_the_results": {"notes": ["Band gap in HLE17, by VASP, on the structure that r²SCAN+rVV10 gave: 0.94 eV, direct, at Γ.", "Band gap in r²SCAN+rVV10 itself, by our DFT code in the ground state: 0.84 eV, direct, at Γ."]}, "run_times": {"this_calculation": ["VASP, HLE17 ground state and band-edge search (16 atoms, 36 k-points): 7.3 min on 16 vCPUs (AMD EPYC)."]}}